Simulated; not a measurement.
{"formula": "FrCr(CO3)2", "space_group": "R-3", "property": "Bader charges", "method": {"name": "r²SCAN+U (U = 1 eV on Cr), with Bader's analysis of the density", "program": "our DFT code", "known_error": "In our tests on over 100 crystals, our DFT code's and VASP's mean charges of an element differed by 0.01 e in the median, and by about 0.3 e at most, in perchlorates, where our DFT code's match a calculation with all the electrons."}, "notes": ["A Bader charge is not an oxidation state: in a salt it's usually smaller, and in an alloy it also counts how the atoms share the space.", "Our own script averages the atoms' charges, and gives any maximum of the density on a bond between two like atoms of a non-metal or metalloid to those atoms.", "The values leave out spin–orbit coupling.", "The remaining notes are on the crystal's structure and ground state.", "Nearly all the compounds of Fr from which the hull is built are copies of like elements' compounds, so a missing competing phase is likelier than usual.", "In our tests on oxides, the gap in r²SCAN with a U missed measured ones by 0.5 eV on average, and was about as often too wide as too narrow.", "r²SCAN+U can choose the wrong magnetic order, or give one to a crystal that really has none."], "caution": "The crystal's structure or ground state is in some doubt; see the notes after the results.", "structure": {"cell": {"a": 4.805, "c": 21.226}, "sites": [["Fr", "3a", 0, 0, 0], ["Cr", "3b", 0, 0, 0.5], ["C", "6c", 0, 0, 0.2178], ["O", "18f", 0.0443, 0.4287, 0.8867]], "relaxed_in": "r²SCAN+U (U = 1 eV on Cr)", "starting_structure": "a guess, made by putting other elements into another crystal's structure, with its cell estimated from like compounds, by learned potentials and a fit to DFT's volumes"}, "values": {"mean_charges_e": {"Fr": 0.93, "Cr": 1.98, "C": 2.38, "O": -1.28}, "mean_basin_volumes_Å3": {"Fr": 41.2, "Cr": 7.8, "C": 3.2, "O": 14.1}}, "ground_state": {"method": "r²SCAN+U", "program": "our DFT code", "energy_above_hull_meV_per_atom": 0, "magnetic_order": "ferromagnetic", "kind_of_order_is_decided_in_this_method": false}, "notes_on_the_results": {"notes": ["The remaining notes are on the crystal's structure and ground state.", "The magnetic order is undecided, since the lowest states are too close to rank with confidence."]}, "run_times": {"this_property": ["Our DFT code, r²SCAN+U single point with Bader charges (10 atoms, 338 k-points, spin-polarised): 24 s on 16 vCPUs (Intel Xeon)."]}}